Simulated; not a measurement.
{"material": "amorphous Tm₀.₆B₀.₄O₁.₅ on Si", "family": "amorphous insulators on silicon, germanium and other cubic channels", "design": {"channel": "Si", "host": "Tm", "guest": "B", "share": 0.4, "nitrogen": 0}, "what": "one periodic stack of amorphous Tm₀.₆B₀.₄O₁.₅ and Si(001), with two interfaces", "formula": "Tm29B19O88Si88", "method": "A stack is periodic, with two abrupt interfaces on Si(001), and has no native oxide, interlayer, hydrogen or fixed charge. The insulator has just enough extra anions to take the electrons of the faces' cut bonds. The insulator was melted and quenched between the faces by the learned potential PET-MAD, with every mass set to 25 u, under restraints that keep the channel whole, its back bonds free of anions, the anions apart and the film unpolarised. Then r²SCAN relaxed it for up to about eight steps at one k-point, with the channel's inner planes held, and lined up the two sides by the potentials at their atoms. The insulator's edges are medians over 6 cells of the glass alone, which PET-MAD quenched and r²SCAN relaxed. They are from PBE0 with 1/ε∞ of exact exchange, in one snapshot of PET-MAD's zero-point and 300 K vibrations. The channel's edges are HSE06's at r²SCAN's lattice, with the valence edge raised as spin–orbit coupling raises r²SCAN's. The code is our DFT code, but for the channel's lattice and spin–orbit shift and the glass's ε∞, which are VASP's.", "check_against_measurements": {"summary": "This method failed its check, against internal photoemission from one group on 12 channels and photoemission from seven groups on silicon. Between channels, a change in the insulator's conduction edge over the channel's valence edge was 0.68 eV off (root mean square), where 0.5 was allowed and predicting no change gives 0.70. A change of insulator was 0.69 eV off for electrons, against 0.64, and 0.87 for holes, against 0.92. Without silica, both were about twice as far off as predicting no change. Against internal photoemission, the conduction edges of insulators other than silica lay 0.5 eV too low on silicon, on average, and 0.5 eV too high on germanium. Barriers for holes were 0.7 eV too high on average, and Al₂O₃'s and HfO₂'s on silicon 0.9 to 2.3 eV too high. Nine of the alloy channels weren't compared, SiGe among them. The channel's gap, which the barrier for electrons subtracts, is unchecked, as are the density, the permittivity and the bonds.", "properties": {}}, "known_limit": "Where our DFT code holds a lanthanide's 4f shell in the core, it uses pslibrary's PAW files with an added f projector. That projector was set by agreement with VASP, so a repeat in VASP isn't wholly independent.", "caveats": ["The potential feels no long-range field, and it sets where the ions near the interface end up, and so the interface's dipole. Melting eight pairs again in r²SCAN moved their mean barriers by up to 0.7 eV, and the standard errors leave that out.", "A stack has a gap if r²SCAN gives it over 0.3 eV at its one k-point. The others are averaged in, and the mean is unsound if they are the majority.", "The learned potential treated Tm as Lu. DFT has Tm with its 4f shell in the core, so the edges leave out any 4f levels.", "By our own rule, a cell is partly crystallised if its cations' strongest Bragg peak is over half a perfect crystal's. Glassy ones have 0.15 to 0.4 of it, and some lie between.", "The hybrid's gaps of these glasses can miss those of real films by about 2 eV either way. Silica's is 9.9 eV against a measured 8.9 (Afanas'ev and Stesmans, 2000)."], "this_stack": {"electron_barrier_ev": 2.527, "hole_barrier_ev": 3.198, "r2scan_gap_at_one_k_point_ev": 0.966}, "mean_of_all_stacks": {"electron_barrier_ev": 2.362, "hole_barrier_ev": 3.362, "percent_with_a_gap": 100.0}, "partly_crystallised": false, "strongest_bragg_peak_of_the_cations": 0.294, "mean_atom_of_the_channel_faces": {"bonds_to_insulator_anions": 2.0, "bonds_to_insulator_cations": 0.0, "bonds_along_the_face": 0.0, "share_with_under_four_bonds": 0.0}, "largest_force_left_ev_angstrom": 0.136, "quench_ps": 14.1, "structure_from_learned_potential": {"lattice_angstrom": [[10.88, 0.0, 0.0], [0.0, 10.88, 0.0], [0.0, 0.0, 29.755]], "sites_fractional": [["Si", 0.967, 0.9529, 0.4602], ["Si", 0.2658, 0.2705, 0.4612], ["Si", 0.035, 0.5087, 0.4565], ["Si", 0.2239, 0.7294, 0.458], ["Si", 0.5176, 0.0273, 0.4621], ["Si", 0.7248, 0.2287, 0.4589], ["Si", 0.5436, 0.5546, 0.4655], ["Si", 0.7548, 0.7572, 0.4494], ["Si", 0.1365, 0.3733, 0.4091], ["Si", 0.3791, 0.1332, 0.4142], ["Si", 0.1165, 0.867, 0.4107], ["Si", 0.3817, 0.6294, 0.4161], ["Si", 0.6236, 0.3852, 0.4179], ["Si", 0.876, 0.1209, 0.4158], ["Si", 0.6208, 0.8858, 0.4112], ["Si", 0.8821, 0.6175, 0.4122], ["Si", 0.0002, 0.2486, 0.3675], ["Si", 0.2502, 0.0015, 0.3685], ["Si", 0.9971, 0.7454, 0.3642], ["Si", 0.2592, 0.5041, 0.3664], ["Si", 0.502, 0.2575, 0.3678], ["Si", 0.7511, 0.0044, 0.366], ["Si", 0.4987, 0.7538, 0.3667], ["Si", 0.7511, 0.4969, 0.3674], ["Si", 0.125, 0.125, 0.3199], ["Si", 0.375, 0.375, 0.3199], ["Si", 0.125, 0.625, 0.3199], ["Si", 0.375, 0.875, 0.3199], ["Si", 0.625, 0.125, 0.3199], ["Si", 0.875, 0.375, 0.3199], ["Si", 0.625, 0.625, 0.3199], ["Si", 0.875, 0.875, 0.3199], ["Si", 0.0, 0.0, 0.2742], ["Si", 0.25, 0.25, 0.2742], ["Si", 0.0, 0.5, 0.2742], ["Si", 0.25, 0.75, 0.2742], ["Si", 0.5, 0.0, 0.2742], ["Si", 0.75, 0.25, 0.2742], ["Si", 0.5, 0.5, 0.2742], ["Si", 0.75, 0.75, 0.2742], ["Si", 0.125, 0.375, 0.2285], ["Si", 0.375, 0.125, 0.2285], ["Si", 0.125, 0.875, 0.2285], ["Si", 0.375, 0.625, 0.2285], ["Si", 0.625, 0.375, 0.2285], ["Si", 0.875, 0.125, 0.2285], ["Si", 0.625, 0.875, 0.2285], ["Si", 0.875, 0.625, 0.2285], ["Si", 0.0, 0.25, 0.1828], ["Si", 0.25, 0.0, 0.1828], ["Si", 0.0, 0.75, 0.1828], ["Si", 0.25, 0.5, 0.1828], ["Si", 0.5, 0.25, 0.1828], ["Si", 0.75, 0.0, 0.1828], ["Si", 0.5, 0.75, 0.1828], ["Si", 0.75, 0.5, 0.1828], ["Si", 0.125, 0.125, 0.1371], ["Si", 0.375, 0.375, 0.1371], ["Si", 0.125, 0.625, 0.1371], ["Si", 0.375, 0.875, 0.1371], ["Si", 0.625, 0.125, 0.1371], ["Si", 0.875, 0.375, 0.1371], ["Si", 0.625, 0.625, 0.1371], ["Si", 0.875, 0.875, 0.1371], ["Si", 0.9981, 0.9984, 0.0907], ["Si", 0.2519, 0.2493, 0.0911], ["Si", 0.9962, 0.5025, 0.0897], ["Si", 0.2463, 0.7567, 0.0919], ["Si", 0.4966, 0.9988, 0.0905], ["Si", 0.7516, 0.2513, 0.093], ["Si", 0.4977, 0.5012, 0.093], ["Si", 0.7563, 0.7489, 0.0889], ["Si", 0.1259, 0.3763, 0.0472], ["Si", 0.3665, 0.1177, 0.043], ["Si", 0.1226, 0.8754, 0.043], ["Si", 0.3723, 0.6291, 0.0495], ["Si", 0.6249, 0.376, 0.0494], ["Si", 0.8788, 0.1335, 0.0469], ["Si", 0.6272, 0.8768, 0.0457], ["Si", 0.88, 0.6259, 0.0379], ["Si", 0.0191, 0.2418, 0.9998], ["Si", 0.2161, 0.0207, 0.9941], ["Si", 0.0397, 0.7269, 0.9919], ["Si", 0.2391, 0.5161, 0.0044], ["Si", 0.5155, 0.2336, 0.0067], ["Si", 0.7313, 0.0316, 0.0047], ["Si", 0.5174, 0.7266, 0.0053], ["Si", 0.7239, 0.5118, 0.9999], ["O", 0.8009, 0.0417, 0.6356], ["O", 0.6688, 0.7283, 0.7668], ["O", 0.4784, 0.0067, 0.7163], ["O", 0.6906, 0.8384, 0.5489], ["Tm", 0.2685, 0.6671, 0.7391], ["O", 0.5081, 0.4594, 0.6178], ["Tm", 0.5202, 0.7277, 0.5535], ["O", 0.74, 0.4661, 0.9483], ["O", 0.2453, 0.9549, 0.9473], ["O", 0.1449, 0.619, 0.982], ["B", 0.8852, 0.0493, 0.7737], ["O", 0.6456, 0.6705, 0.4743], ["O", 0.525, 0.7067, 0.8516], ["O", 0.3412, 0.3724, 0.4884], ["B", 0.7558, 0.3141, 0.7011], ["Tm", 0.8714, 0.3804, 0.9017], ["Tm", 0.6525, 0.5393, 0.7454], ["O", 0.195, 0.946, 0.83], ["Tm", 0.3657, 0.4389, 0.5548], ["O", 0.0374, 0.1155, 0.6537], ["O", 0.7809, 0.9967, 0.9558], ["O", 0.4759, 0.2879, 0.9564], ["B", 0.7056, 0.8256, 0.7409], ["O", 0.4028, 0.2009, 0.6838], ["O", 0.945, 0.5712, 0.8763], ["B", 0.2138, 0.6282, 0.5753], ["O", 0.7843, 0.2872, 0.5056], ["B", 0.8328, 0.6193, 0.8618], ["O", 0.5281, 0.9566, 0.9192], ["O", 0.9984, 0.4275, 0.5006], ["O", 0.8283, 0.6605, 0.5445], ["O", 0.3373, 0.6482, 0.5722], ["B", 0.5583, 0.8439, 0.9307], ["O", 0.854, 0.813, 0.6001], ["O", 0.7098, 0.9374, 0.7636], ["O", 0.2157, 0.2306, 0.8648], ["O", 0.508, 0.5421, 0.5185], ["Tm", 0.0675, 0.0039, 0.7124], ["O", 0.1267, 0.7149, 0.5818], ["O", 0.5126, 0.4481, 0.7985], ["O", 0.037, 0.9982, 0.505], ["B", 0.8379, 0.096, 0.8602], ["Tm", 0.3615, 0.9621, 0.7723], ["O", 0.5003, 0.9995, 0.8224], ["O", 0.7416, 0.0012, 0.8634], ["Tm", 0.7036, 0.0324, 0.5716], ["O", 0.4504, 0.9893, 0.5082], ["O", 0.1808, 0.001, 0.5841], ["O", 0.9517, 0.0383, 0.8778], ["O", 0.6868, 0.2425, 0.673], ["B", 0.4229, 0.4837, 0.7696], ["O", 0.1009, 0.7508, 0.8257], ["B", 0.4536, 0.9732, 0.6219], ["O", 0.018, 0.7915, 0.9421], ["O", 0.3169, 0.7204, 0.872], ["O", 0.8582, 0.6072, 0.7217], ["O", 0.4725, 0.7691, 0.9548], ["Tm", 0.9858, 0.9632, 0.6054], ["Tm", 0.597, 0.5941, 0.906], ["O", 0.6543, 0.5354, 0.6733], ["O", 0.1888, 0.1844, 0.4968], ["O", 0.8221, 0.3774, 0.5762], ["O", 0.7953, 0.2056, 0.8836], ["Tm", 0.6287, 0.1165, 0.9099], ["Tm", 0.8568, 0.8766, 0.9076], ["B", 0.9573, 0.5638, 0.7427], ["B", 0.3822, 0.0715, 0.6921], ["B", 0.4683, 0.121, 0.8257], ["O", 0.8642, 0.0976, 0.7317], ["O", 0.4567, 0.4471, 0.9039], ["O", 0.0555, 0.2789, 0.5846], ["B", 0.5877, 0.5468, 0.6333], ["O", 0.2722, 0.8068, 0.5001], ["O", 0.8604, 0.1335, 0.8102], ["O", 0.1785, 0.505, 0.5815], ["O", 0.8549, 0.8551, 0.4739], ["O", 0.3226, 0.4422, 0.9673], ["B", 0.7937, 0.7687, 0.5622], ["O", 0.6091, 0.6112, 0.9899], ["O", 0.0935, 0.2101, 0.7659], ["O", 0.204, 0.4451, 0.8635], ["O", 0.0828, 0.5838, 0.7341], ["O", 0.2583, 0.6721, 0.6709], ["O", 0.9494, 0.555, 0.6337], ["B", 0.7483, 0.304, 0.5512], ["Tm", 0.2419, 0.8281, 0.6252], ["Tm", 0.1268, 0.5246, 0.6572], ["O", 0.1179, 0.1334, 0.9863], ["O", 0.1849, 0.3459, 0.6751], ["O", 0.3808, 0.7657, 0.7954], ["Tm", 0.9148, 0.2952, 0.763], ["O", 0.4371, 0.8709, 0.5972], ["Tm", 0.8022, 0.6743, 0.6536], ["O", 0.6341, 0.1185, 0.4784], ["O", 0.6683, 0.7856, 0.9208], ["O", 0.1275, 0.6195, 0.4753], ["O", 0.8175, 0.7421, 0.8532], ["Tm", 0.0, 0.2206, 0.5207], ["O", 0.2615, 0.0657, 0.7187], ["O", 0.7261, 0.8282, 0.6957], ["O", 0.0212, 0.326, 0.8517], ["O", 0.3022, 0.4403, 0.7761], ["O", 0.5567, 0.0453, 0.6241], ["O", 0.6246, 0.1374, 0.9886], ["O", 0.3813, 0.169, 0.796], ["Tm", 0.6863, 0.0333, 0.6935], ["Tm", 0.5213, 0.2635, 0.6279], ["Tm", 0.2446, 0.9937, 0.5178], ["O", 0.6567, 0.2352, 0.5701], ["Tm", 0.9601, 0.5291, 0.5633], ["O", 0.6178, 0.6519, 0.6099], ["B", 0.1488, 0.8474, 0.8026], ["O", 0.3533, 0.0047, 0.6493], ["O", 0.447, 0.5635, 0.7358], ["O", 0.8832, 0.1079, 0.562], ["Tm", 0.2617, 0.2687, 0.7329], ["Tm", 0.6493, 0.8517, 0.8267], ["O", 0.94, 0.4873, 0.7808], ["O", 0.7386, 0.5348, 0.8619], ["O", 0.9782, 0.9691, 0.7807], ["O", 0.0753, 0.8726, 0.6615], ["B", 0.4044, 0.7298, 0.8397], ["B", 0.1447, 0.3334, 0.8624], ["Tm", 0.3838, 0.3493, 0.8427], ["Tm", 0.2014, 0.1976, 0.6213], ["Tm", 0.1873, 0.839, 0.8959], ["B", 0.416, 0.3945, 0.9425], ["O", 0.5081, 0.1964, 0.8598], ["O", 0.9648, 0.3159, 0.9581], ["O", 0.182, 0.8487, 0.7577], ["O", 0.7203, 0.3499, 0.7435], ["Tm", 0.0795, 0.113, 0.83], ["O", 0.3613, 0.2655, 0.5876], ["Tm", 0.0775, 0.5552, 0.8265], ["Tm", 0.8908, 0.2284, 0.6272], ["O", 0.8802, 0.3299, 0.6919]]}, "structure_after_r2scan": {"lattice_angstrom": [[10.88, 0.0, 0.0], [0.0, 10.88, 0.0], [0.0, 0.0, 29.755]], "sites_fractional": [["Si", 0.9685, 0.9497, 0.4571], ["Si", 0.2665, 0.267, 0.4605], ["Si", 0.0354, 0.5056, 0.4542], ["Si", 0.2277, 0.7241, 0.4558], ["Si", 0.5193, 0.0164, 0.4589], ["Si", 0.7238, 0.2214, 0.4567], ["Si", 0.5383, 0.5528, 0.4619], ["Si", 0.7556, 0.753, 0.4468], ["Si", 0.1372, 0.3688, 0.4083], ["Si", 0.3798, 0.1296, 0.414], ["Si", 0.1194, 0.8645, 0.4097], ["Si", 0.381, 0.6259, 0.4128], ["Si", 0.6227, 0.3814, 0.4177], ["Si", 0.8765, 0.1181, 0.4143], ["Si", 0.6226, 0.8808, 0.4086], ["Si", 0.8835, 0.6138, 0.4111], ["Si", 0.9995, 0.2475, 0.3666], ["Si", 0.25, 0.001, 0.3679], ["Si", 0.9971, 0.7441, 0.3636], ["Si", 0.257, 0.5016, 0.3651], ["Si", 0.5014, 0.2553, 0.3674], ["Si", 0.751, 0.0029, 0.3647], ["Si", 0.4981, 0.752, 0.365], ["Si", 0.7497, 0.4954, 0.3669], ["Si", 0.125, 0.125, 0.3199], ["Si", 0.375, 0.375, 0.3199], ["Si", 0.125, 0.625, 0.3199], ["Si", 0.375, 0.875, 0.3199], ["Si", 0.625, 0.125, 0.3199], ["Si", 0.875, 0.375, 0.3199], ["Si", 0.625, 0.625, 0.3199], ["Si", 0.875, 0.875, 0.3199], ["Si", 0.0, 0.0, 0.2742], ["Si", 0.25, 0.25, 0.2742], ["Si", 0.0, 0.5, 0.2742], ["Si", 0.25, 0.75, 0.2742], ["Si", 0.5, 0.0, 0.2742], ["Si", 0.75, 0.25, 0.2742], ["Si", 0.5, 0.5, 0.2742], ["Si", 0.75, 0.75, 0.2742], ["Si", 0.125, 0.375, 0.2285], ["Si", 0.375, 0.125, 0.2285], ["Si", 0.125, 0.875, 0.2285], ["Si", 0.375, 0.625, 0.2285], ["Si", 0.625, 0.375, 0.2285], ["Si", 0.875, 0.125, 0.2285], ["Si", 0.625, 0.875, 0.2285], ["Si", 0.875, 0.625, 0.2285], ["Si", 0.0, 0.25, 0.1828], ["Si", 0.25, 0.0, 0.1828], ["Si", 0.0, 0.75, 0.1828], ["Si", 0.25, 0.5, 0.1828], ["Si", 0.5, 0.25, 0.1828], ["Si", 0.75, 0.0, 0.1828], ["Si", 0.5, 0.75, 0.1828], ["Si", 0.75, 0.5, 0.1828], ["Si", 0.125, 0.125, 0.1371], ["Si", 0.375, 0.375, 0.1371], ["Si", 0.125, 0.625, 0.1371], ["Si", 0.375, 0.875, 0.1371], ["Si", 0.625, 0.125, 0.1371], ["Si", 0.875, 0.375, 0.1371], ["Si", 0.625, 0.625, 0.1371], ["Si", 0.875, 0.875, 0.1371], ["Si", 0.9969, 0.9994, 0.0908], ["Si", 0.2499, 0.2509, 0.0909], ["Si", 0.9975, 0.5007, 0.0894], ["Si", 0.2465, 0.7562, 0.0921], ["Si", 0.4959, 0.9983, 0.0909], ["Si", 0.752, 0.2511, 0.0926], ["Si", 0.4979, 0.5012, 0.0932], ["Si", 0.7554, 0.7483, 0.089], ["Si", 0.1247, 0.3756, 0.0449], ["Si", 0.364, 0.1169, 0.0441], ["Si", 0.1209, 0.8746, 0.044], ["Si", 0.3718, 0.6283, 0.0494], ["Si", 0.6236, 0.3758, 0.049], ["Si", 0.8785, 0.1334, 0.0457], ["Si", 0.6241, 0.8743, 0.0456], ["Si", 0.8782, 0.6231, 0.038], ["Si", 0.0201, 0.238, 0.9972], ["Si", 0.2161, 0.0179, 0.9955], ["Si", 0.0371, 0.7257, 0.9937], ["Si", 0.2397, 0.5184, 0.0034], ["Si", 0.5116, 0.2328, 0.0078], ["Si", 0.7271, 0.0299, 0.0057], ["Si", 0.5159, 0.7238, 0.004], ["Si", 0.7224, 0.5096, 0.999], ["O", 0.8006, 0.0422, 0.6346], ["O", 0.6573, 0.7393, 0.7656], ["O", 0.4806, 0.0128, 0.7126], ["O", 0.6798, 0.8343, 0.5398], ["Tm", 0.2422, 0.669, 0.7407], ["O", 0.5035, 0.4652, 0.6119], ["Tm", 0.4954, 0.7478, 0.5437], ["O", 0.7406, 0.4627, 0.9475], ["O", 0.2513, 0.9482, 0.9497], ["O", 0.1491, 0.6253, 0.9797], ["B", 0.8504, 0.0219, 0.771], ["O", 0.6442, 0.6638, 0.4685], ["O", 0.5165, 0.6933, 0.8503], ["O", 0.336, 0.3736, 0.4874], ["B", 0.752, 0.3186, 0.6988], ["Tm", 0.8686, 0.3753, 0.8992], ["Tm", 0.634, 0.543, 0.743], ["O", 0.1536, 0.9019, 0.8392], ["Tm", 0.3539, 0.4519, 0.5535], ["O", 0.0348, 0.1167, 0.6511], ["O", 0.7704, 0.9927, 0.956], ["O", 0.4693, 0.2847, 0.9572], ["B", 0.7165, 0.8309, 0.7433], ["O", 0.4005, 0.2083, 0.6809], ["O", 0.9501, 0.5638, 0.8729], ["B", 0.2002, 0.6469, 0.5734], ["O", 0.7841, 0.276, 0.5038], ["B", 0.8381, 0.6166, 0.8607], ["O", 0.5161, 0.9504, 0.9146], ["O", 0.9936, 0.423, 0.4973], ["O", 0.8257, 0.6618, 0.5418], ["O", 0.3262, 0.6585, 0.5742], ["B", 0.5498, 0.84, 0.9278], ["O", 0.8294, 0.8249, 0.5958], ["O", 0.7393, 0.9363, 0.7711], ["O", 0.2032, 0.2004, 0.8575], ["O", 0.49, 0.5551, 0.5139], ["Tm", 0.0602, 0.012, 0.7129], ["O", 0.1227, 0.7429, 0.5797], ["O", 0.4918, 0.4389, 0.7969], ["O", 0.0401, 0.9924, 0.5021], ["B", 0.823, 0.0939, 0.8588], ["Tm", 0.3666, 0.9621, 0.7675], ["O", 0.5033, 0.9934, 0.8186], ["O", 0.7296, 0.9975, 0.865], ["Tm", 0.7084, 0.0197, 0.571], ["O", 0.4553, 0.9665, 0.5044], ["O", 0.1784, 0.0089, 0.5821], ["O", 0.9366, 0.0398, 0.8783], ["O", 0.6848, 0.2501, 0.6685], ["B", 0.3994, 0.4831, 0.771], ["O", 0.1186, 0.7039, 0.804], ["B", 0.4501, 0.9812, 0.619], ["O", 0.012, 0.7888, 0.9437], ["O", 0.3059, 0.6981, 0.8685], ["O", 0.8363, 0.5995, 0.7217], ["O", 0.4681, 0.7642, 0.9533], ["Tm", 0.9882, 0.9562, 0.6037], ["Tm", 0.5964, 0.5861, 0.9055], ["O", 0.6315, 0.5534, 0.6707], ["O", 0.1914, 0.1775, 0.4957], ["O", 0.8113, 0.3701, 0.5742], ["O", 0.7801, 0.2059, 0.8814], ["Tm", 0.6211, 0.1125, 0.9118], ["Tm", 0.853, 0.8778, 0.908], ["B", 0.9422, 0.5542, 0.739], ["B", 0.3808, 0.0793, 0.6893], ["B", 0.4669, 0.1128, 0.8246], ["O", 0.8453, 0.0958, 0.7302], ["O", 0.4573, 0.4371, 0.902], ["O", 0.0502, 0.288, 0.5827], ["B", 0.573, 0.5607, 0.6281], ["O", 0.2851, 0.7949, 0.4985], ["O", 0.8453, 0.1198, 0.8095], ["O", 0.1581, 0.5251, 0.576], ["O", 0.8562, 0.8525, 0.47], ["O", 0.324, 0.4501, 0.9652], ["B", 0.7794, 0.7678, 0.5574], ["O", 0.6089, 0.6102, 0.9871], ["O", 0.083, 0.1947, 0.7607], ["O", 0.196, 0.4127, 0.8693], ["O", 0.0609, 0.5789, 0.7235], ["O", 0.2461, 0.6732, 0.6711], ["O", 0.935, 0.5642, 0.6304], ["B", 0.743, 0.2925, 0.5488], ["Tm", 0.2445, 0.8304, 0.6273], ["Tm", 0.1149, 0.5268, 0.6545], ["O", 0.1188, 0.1291, 0.9837], ["O", 0.1799, 0.3483, 0.6727], ["O", 0.3753, 0.767, 0.7951], ["Tm", 0.9013, 0.2788, 0.7639], ["O", 0.4282, 0.8836, 0.5924], ["Tm", 0.7877, 0.6799, 0.6519], ["O", 0.6314, 0.1117, 0.4749], ["O", 0.6596, 0.7839, 0.9153], ["O", 0.1291, 0.6159, 0.4726], ["O", 0.8233, 0.7399, 0.8533], ["Tm", 0.0011, 0.2155, 0.5196], ["O", 0.263, 0.0694, 0.7157], ["O", 0.7348, 0.8402, 0.6982], ["O", 0.0124, 0.3101, 0.8468], ["O", 0.2762, 0.4424, 0.7793], ["O", 0.5566, 0.0474, 0.6217], ["O", 0.6192, 0.1349, 0.9893], ["O", 0.3821, 0.1618, 0.7941], ["Tm", 0.6825, 0.0419, 0.6896], ["Tm", 0.5182, 0.2683, 0.6233], ["Tm", 0.2434, 0.9859, 0.5168], ["O", 0.6517, 0.2223, 0.5667], ["Tm", 0.9452, 0.5185, 0.561], ["O", 0.6029, 0.6645, 0.6046], ["B", 0.1462, 0.8256, 0.8015], ["O", 0.3517, 0.0128, 0.6467], ["O", 0.4213, 0.5629, 0.7372], ["O", 0.8866, 0.1027, 0.5608], ["Tm", 0.2518, 0.2685, 0.7307], ["Tm", 0.6419, 0.8435, 0.831], ["O", 0.9407, 0.4745, 0.7764], ["O", 0.7409, 0.5342, 0.8611], ["O", 0.9635, 0.9594, 0.7756], ["O", 0.0762, 0.8781, 0.6615], ["B", 0.3964, 0.7184, 0.8376], ["B", 0.1348, 0.3039, 0.861], ["Tm", 0.3734, 0.3341, 0.8436], ["Tm", 0.197, 0.2, 0.6189], ["Tm", 0.1941, 0.8148, 0.9053], ["B", 0.4144, 0.3925, 0.9419], ["O", 0.5, 0.1849, 0.8603], ["O", 0.9672, 0.3074, 0.954], ["O", 0.1834, 0.8695, 0.7593], ["O", 0.7088, 0.3565, 0.7399], ["Tm", 0.0593, 0.0822, 0.826], ["O", 0.3545, 0.2759, 0.5851], ["Tm", 0.0837, 0.5213, 0.824], ["Tm", 0.8865, 0.227, 0.6263], ["O", 0.8773, 0.328, 0.6918]]}, "definitions": "The barrier for holes is the channel's valence edge less the insulator's, and that for electrons is the insulator's conduction edge less the channel's. By our own rule, the glass's valence edge passes over one filled level for every 20 anions, which in oxides usually puts it 0.2 to 0.7 eV under the highest, and with nitrogen can put it further. Its conduction edge passes over up to as many empty levels that are spread over fewer than ten atoms.", "run_times": ["r²SCAN and HSE06 on the channel's crystal in our DFT code (8 atoms): 26 s on 16 vCPUs (Intel Xeon).", "melt, quench and vibrations of the glass with PET-MAD, 6 runs (110 atoms): 1,004 to 1,323 s each on 4 vCPUs (Intel Xeon).", "r²SCAN relaxation of the glass in our DFT code, 6 runs (110 atoms): 260 to 825 s each on 16 vCPUs (AMD EPYC, Intel Xeon).", "levels of the glass in our DFT code, once with HSE06 and twice with dielectric-dependent PBE0, 6 runs (110 atoms): 285 to 583 s each on 16 vCPUs (AMD EPYC, Intel Xeon).", "melt and quench of the insulator on the channel with PET-MAD, 10 runs (224 atoms): 722 to 1,445 s each on 16 vCPUs (AMD EPYC, Intel Xeon).", "r²SCAN relaxation of the stack in our DFT code, 10 runs (224 atoms): 146 to 671 s each on 16 vCPUs (Intel Xeon)."]}